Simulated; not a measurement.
{"formula": "Pr3Ir4Ge13", "space_group": "Pm-3n", "property": "Bader charges", "method": {"name": "r²SCAN, with Bader's analysis of the density", "program": "our DFT code", "known_error": "In our tests on ten compounds of lanthanides with 4f in the core, our DFT code's charge on the lanthanide was 0.03 to 0.08 e higher than VASP's, and no other element's differed by more."}, "notes": ["Sites are numbered by element in the order of the structure's list, and are given only where an element's atoms differ by 0.05 e or more.", "A Bader charge is not an oxidation state: in a salt it's usually smaller, and in an alloy it also counts how the atoms share the space.", "Our own script averages the atoms' charges, and gives any maximum of the density on a bond between two like atoms of a non-metal or metalloid to those atoms.", "Electrons between the atoms, as in an electride, count as an atom's unless the density has a maximum there.", "The values leave out spin–orbit coupling.", "The remaining notes are on the crystal's structure and ground state.", "Pr is calculated as trivalent, with its 4f electrons held in the core, so their moment and levels are left out. Its PAW file is pslibrary's, regenerated with an added f projector that was set by agreement with VASP.", "The ground state's values with spin–orbit coupling are our DFT code's without it, plus the changes that VASP finds in r²SCAN, since our DFT code can't add it with our PAW files that hold 4f electrons in the core."], "structure": {"cell": {"a": 9.118}, "sites": [["Pr", "6c", 0.25, 0, 0.5], ["Ir", "8e", 0.25, 0.25, 0.25], ["Ge", "2a", 0, 0, 0], ["Ge", "24k", 0, 0.1443, 0.2991]], "relaxed_in": "r²SCAN", "starting_structure": "a calculated one from the Materials Project"}, "values": {"mean_charges_e": {"Pr": 1.6, "Ir": -1.11, "Ge": -0.03}, "charges_of_unlike_sites_e": {"Ge1": -0.22, "Ge2": -0.01}, "mean_basin_volumes_Å3": {"Pr": 18.9, "Ir": 20.7, "Ge": 18.4}}, "ground_state": {"method": "r²SCAN", "program": "our DFT code", "energy_above_hull_meV_per_atom": 86, "magnetic_order_without_4f_moments": "none"}, "run_times": {"this_property": ["Our DFT code, r²SCAN single point with Bader charges (40 atoms, 128 k-points): 63 s on 16 vCPUs (Intel Xeon)."]}}